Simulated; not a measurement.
{"formula": "HfTa2C3", "space_group": "Immm", "property": "electron–phonon coupling and superconductivity", "method": {"name": "Harmonic phonons and their coupling to the electrons by linear response in PBEsol, with spin–orbit coupling, and then the isotropic Eliashberg equations, with an assumed μ* of 0.13, the conventional value (arXiv:cond-mat/9604124), which we take at the phonons' root mean square energy", "program": "dft", "known_error": "In our tests on 11 heavy superconductors it gave 0.4 to 3.4 times the measured transition temperatures, and typically 0.8 times."}, "notes": ["The mesh of phonons stands for a supercell 11 Å wide. The electrons' smearing of 0.4 eV, with which the phonons were calculated, can hide a weak charge-density wave. For the sums over the Fermi surface, the phonons and their coupling were interpolated onto a much denser mesh.", "Our own script gets the gap at 0 K, which is Δ and not 2Δ, from the isotropic transition by Mitrović's fit, the coherence length from that gap, and the penetration depth from λ and the plasma energy, as means over directions for a crystal without defects.", "It's in PBEsol since we don't run r²SCAN's linear response with spin–orbit coupling."], "caution": "Some of these results are doubtful; see the notes after them.", "structure": {"cell": {"a": 3.192, "b": 4.511, "c": 9.583}, "sites": [["Hf", "2a", 0, 0, 0], ["Ta", "4i", 0, 0, 0.3349], ["C", "2d", 0.5, 0, 0.5], ["C", "4j", 0.5, 0, 0.1702]], "relaxed_in": "r²SCAN", "starting_structure": "a calculated one from the Alexandria database"}, "values": {"electron_phonon_coupling_lambda": 0.59, "lambda_by_the_element_that_moves": {"Hf": 0.11, "Ta": 0.29, "C": 0.19}, "three_lowest_branches_share_of_lambda_percent": 31, "most_strongly_coupled_share_of_the_zone_that_gives_half_of_lambda_percent": 40, "superconducting_temperature_K": 3.9, "superconducting_temperature_at_other_mu_star_K": {"0.10": 5.8, "0.16": 2.4}, "superconducting_temperature_anisotropic_K": 4.0, "superconducting_temperature_by_mcmillans_formula_K": 4.8, "superconducting_temperature_by_allen_and_dynes_formula_K": 4.9, "superconducting_gap_meV": 0.59, "gap_spread_percent": 24, "london_penetration_depth_nm": 37, "coherence_length_nm": 180, "sommerfeld_coefficient_with_phonon_enhancement_mJ_per_K2_per_mol_of_formula_units": 6.4, "states_of_both_spins_at_fermi_level_per_eV_per_atom": 0.28, "plasma_energy_eV": 6.7, "root_mean_square_fermi_speed_1e6_m_per_s": 0.83, "coupling_weighted_logarithmic_mean_phonon_energy_meV": 27, "coupling_weighted_root_mean_square_phonon_energy_meV": 44, "lambda_times_mean_square_phonon_energy_meV2": 1200, "phonon_energy_below_which_half_of_lambda_lies_meV": 20, "highest_phonon_energy_meV": 87}, "ground_state": {"method": "r²SCAN", "program": "dft", "energy_above_hull_meV_per_atom": 4, "magnetic_order": "none"}, "notes_on_the_results": {"notes": ["The values aren't for the structure given, but for the one to which it relaxes again in PBEsol without spin–orbit coupling, where its volume is 1.7% smaller.", "The anisotropic transition temperature is from equations that let the gap vary over the Fermi surface, and follow the density of states away from the Fermi level. At a quarter of that temperature, the middle 90% of the states at the Fermi level have gaps of 0.53 to 0.68 meV, a spread of 24% of their mean.", "With an eighth of the points on the mesh for the Fermi surface, λ comes out within 1%, and the transition within 0.1 K. The full mesh's density of states is within 3% of the converged one. The phonons' own mesh wasn't refined. At q = (0, 0.5, 0.5) and q = (0.5, 0, 0.5) in the reciprocal axes of the cell that is given, where a distortion would double the primitive cell, the phonons are merely interpolated, so an instability there could be missed."]}, "run_times": {"this_property": ["PBEsol single point, 2 runs (6 atoms): 5 s (128 k-points) and 6 s (1,296 k-points) on 4 vCPUs.", "PBEsol relaxation, 2 runs (6 atoms): 14 s (1,296 k-points, 5 steps) and 23 s (540 k-points, 7 steps) on 4 vCPUs (AMD EPYC).", "PBEsol+SOC DFPT electron–phonon coupling with its ground state, Boltzmann resistivity and Eliashberg equations (6 atoms, 864 k-points, 32-point q-mesh, 16,384-point fine k- and q-mesh): 1.9 h on 60 vCPUs (AMD EPYC).", "Together these used 112 vCPU-hours."]}}